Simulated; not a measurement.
{"formula": "NaFeTiS3", "space_group": "P2_1/m", "property": "Bader charges", "method": {"name": "r²SCAN, with Bader's analysis of the density", "program": "our DFT code", "known_error": "In our tests on over 100 crystals, our DFT code's and VASP's mean charges of an element differed by 0.01 e in the median, and by about 0.3 e at most, in perchlorates, where our DFT code's match a calculation with all the electrons."}, "notes": ["Sites are numbered by element in the order of the structure's list, and are given only where an element's atoms differ by 0.05 e or more.", "A Bader charge is not an oxidation state: in a salt it's usually smaller, and in an alloy it also counts how the atoms share the space.", "Our own script averages the atoms' charges, and gives any maximum of the density on a bond between two like atoms of a non-metal or metalloid to those atoms.", "The remaining notes are on the crystal's structure and ground state.", "r²SCAN's large moments can open a gap in a chalcogenide or pnictide of Fe, Co or Ni that is really a metal, as FeSe is, though a real gap may also be over twice as wide.", "r²SCAN can choose the wrong magnetic order, or give one to a crystal that really has none.", "r²SCAN puts the magnetic metals Cr, Fe and Co too low in energy beside many of their compounds, so this crystal's energy above the hull may be too high."], "values": {"mean_charges_e": {"Na": 0.88, "Fe": 0.77, "Ti": 1.73, "S": -1.13}, "charges_of_unlike_sites_e": {"S1": -1.13, "S2": -1.18, "S3": -1.07}, "mean_basin_volumes_Å3": {"Na": 9.8, "Fe": 11.5, "Ti": 9.4, "S": 27.7}}, "structure": {"cell": {"a": 7.625, "b": 3.559, "c": 8.915, "beta": 109.84}, "sites": [["Na", "2e", 0.224, 0.25, 0.2344], ["Fe", "2e", 0.0922, 0.25, 0.6148], ["Ti", "2e", 0.6891, 0.25, 0.159], ["S", "2e", 0.1008, 0.25, 0.8681], ["S", "2e", 0.5449, 0.25, 0.8585], ["S", "2e", 0.7731, 0.25, 0.4667]], "relaxed_in": "r²SCAN", "starting_structure": "a calculated one from the Alexandria database"}, "ground_state": {"method": "r²SCAN", "program": "our DFT code", "energy_above_hull_meV_per_atom": 10, "magnetic_order": "antiferromagnetic"}, "run_times": {"this_property": ["Our DFT code, r²SCAN single point with Bader charges (24 atoms, 90 k-points, spin-polarised): 39 s on 16 vCPUs (AMD EPYC)."]}}